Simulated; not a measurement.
{"formula": "MgIn2O4", "space_group": "Fd-3m", "property": "elastic stiffness", "method": {"name": "r²SCAN, from the stresses under strains of about 1% with the atoms relaxed, at 0 K", "program": "dft", "known_error": "In our tests of r²SCAN on semiconductors and insulators without moments, the bulk modulus was typically 6% from the measured one (167 crystals), and the shear modulus 4%, mostly too high (57)."}, "notes": ["The constants are the independent ones, in Voigt's notation.", "The first three moduli are a polycrystal's, as Hill's means of Reuss's and Voigt's bounds, and they give the sound speeds and the Debye temperature. The hydrostatic bulk modulus is a single crystal's, in the limit of zero pressure. The minimum conductivity is Cahill's estimate of what vibrations alone would carry in the same solid fully disordered, at high temperature, and isn't the crystal's.", "An elastically stable crystal can still have unstable vibrations.", "The remaining notes are on the crystal's structure and ground state.", "The gap in r²SCAN is typically 20 to 30% too narrow, by our tests."], "caution": "The crystal's structure or ground state is in some doubt; see the notes after the results.", "structure": {"origin_choice": 2, "cell": {"a": 8.944}, "sites": [["Mg", "8a", 0.125, 0.125, 0.125], ["In", "16d", 0.5, 0.5, 0.5], ["O", "32e", 0.2561, 0.2561, 0.2561]], "relaxed_in": "r²SCAN", "starting_structure": "a calculated one from the Alexandria database"}, "values": {"bulk_modulus_GPa": 148, "shear_modulus_GPa": 65.0, "young_modulus_GPa": 170, "poisson_ratio": 0.31, "elastically_stable": true, "elastic_constants_GPa": {"C11": 214, "C12": 115, "C44": 78.1}, "density_g_per_cm3": 5.9, "hydrostatic_bulk_modulus_GPa": 148, "bulk_modulus_bounds_GPa": [148, 148], "shear_modulus_bounds_GPa": [63.4, 66.6], "universal_anisotropy_index": 0.25, "bulk_over_shear_modulus": 2.27, "young_moduli_along_x_y_z_GPa": [133, 133, 133], "linear_compressibilities_along_x_y_z_per_TPa": [2.26, 2.26, 2.26], "longitudinal_sound_speed_km_per_s": 6.3, "transverse_sound_speed_km_per_s": 3.32, "mean_sound_speed_km_per_s": 3.71, "debye_temperature_K": 473, "minimum_lattice_thermal_conductivity_W_per_m_K": 1.3}, "ground_state": {"method": "r²SCAN", "program": "dft", "energy_above_hull_meV_per_atom": 39, "magnetic_order": "none"}, "notes_on_the_results": {"notes": ["The remaining notes are on the crystal's structure and ground state.", "Another structure of this formula, one from the Materials Project in space group Imma, lies 6 meV per atom below the crystal."]}, "run_times": {"this_property": ["r²SCAN relaxation in a fixed cell for the elastic constants, 2 runs (14 atoms, 5×5×5 k-mesh): 7 s (3 steps) and 11 s (4 steps) on 16 vCPUs (AMD EPYC)."]}}